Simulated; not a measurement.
{"fragment": "WO2(C2H4)Cl", "formula": "WC2H4O2Cl", "face": "W(110)", "about": "Part of a network of reactions for the thermal atomic layer deposition of W on itself. The slab was cut from the crystal at rev-vdW-DF2's lattice (a = 3.172 Å), and is 6.7 Å thick, with its lowest 50% of atoms held. In rev-vdW-DF2's tests of this slab with Cl, CO and an adatom, a finer k-mesh than the energies' moved an energy of adsorption by up to 0.04 eV (2.1%), a wider cell (where the site was the same) by 0.010 eV (0.5%), and more held layers by 0.02 eV (0.8%), where the percentages are of those energies' mean size.", "method": "Plane-wave PAW DFT. rev-vdW-DF2 made the structures and vibrations, from starts that learned potentials proposed, and r²SCAN+rVV10, optB88-vdW and RPBE are single points on those structures. optB88-vdW is close kin to rev-vdW-DF2, so their agreement shows little, and RPBE has no dispersion, so it binds large fragments too weakly. A star marks what is adsorbed. Each fragment is alone in its cell on a clean face, where a film that grows is crowded and rough. Energies are electronic, with no zero-point energy unless they say so. The slab is W64, with its lowest 32 atoms held, in a cell of 1.14 nm² by 25 Å, with a dipole correction. Its k-mesh is 3×3 for structures and 3×3 for energies, which are extrapolated from a Gaussian smearing of 0.2 eV. Each energy had a search for lower electronic states. rev-vdW-DF2's also tested for a magnet, and the other methods have spin only where it found one. Free molecules and solids were relaxed in rev-vdW-DF2 too, in cells and meshes of their own, and each method has one cutoff for them and the slab. Atoms count as bonded within 1.22 times the sum of their covalent radii plus 0.1 Å, and hollows of different stacking aren't told apart. Wavenumbers are with the slab held still, so by the reduced mass the stretch of a bond to one of its atoms is too low, by up to about half where that atom is much the lighter.", "search": "The learned potential PET-MAD relaxed 112 starts, which were made by docking it at random sites. It then tried 96 changes to the lowest. Another learned potential relaxed 144 more starts. DFT relaxed 5 of the proposed structures.", "known_errors": ["Against 9 binding energies of H, O and small molecules on Ru, Rh and Ir, derived from measurements, the mean absolute error was 0.33 eV (29% of the mean size) in rev-vdW-DF2, 0.49 (43%) in r²SCAN+rVV10, 0.33 (29%) in optB88-vdW and 0.29 (25%) in RPBE. In rev-vdW-DF2, all of them were too strong. RPBE's error is mostly that of NH₃ and two alkanes, which it binds too weakly or not at all. In rev-vdW-DF2, 7 differences between them of over 0.2 eV (0.61 on average) were 25% off, and 100% had the right sign. So rev-vdW-DF2 missed our pass mark (0.2 eV and 25%, with differences under 50% off and 85% right in sign). Trends between faces are barely tested. No measured case had a halogen, a precursor or a large ligand, or was on Mo or a compound.", "In all 26 whole reactions that were checked against tabulated enthalpies (of metal halides, carbonyls and RuO₄), all four methods put the way from the gaseous precursor to the film too far uphill, by a mean 1.6 to 1.9 eV a molecule (47% to 57% of the mean size). Their spread doesn't show this error, and how it's shared among the steps is unknown.", "A random 75 early fragments were searched again, about three times as hard and from another seed. In rev-vdW-DF2 that found a state over 0.1 eV lower (3% of a mean formation energy) in 6 of them, by at most 0.8 eV. The larger ones among them had had about 50 to 65 starts on PET-MAD, where later ones have 112."], "first_starts_that_became_something_else_on_PET-MAD": {"WO2(C2H4)* + Cl*": 42, "WO(C2H4)Cl* + O*": 7, "WO2(CH2CH)Cl* + H*": 2, "WO(C2H4)* + Cl* + O*": 1}, "formation_energy_eV": {"reaction": "W(solid) + 2 CH4(g) + HCl(g) + 2 H2O(g) → WO2(C2H4)Cl* + 4.5 H2(g)", "rev-vdW-DF2": -2.77, "r²SCAN+rVV10": -3.07, "optB88-vdW": -2.89, "RPBE": -0.69, "range": "2.38 eV, 101% of their mean size (0.30 eV without RPBE)", "signs": "agree"}, "in_rev-vdW-DF2": {"bonded": "W to 4 W; C to 1 W; C to 3 W; H to 1 W (×2); O to 2 W; O to 3 W", "bonds_to_the_slab_Å": {"W1–W(s)": [2.48, 2.82, 2.82, 3.15], "C2–W(s)": [2.24], "C5–W(s)": [2.32, 2.34, 2.42], "H6–W(s)": [2.1], "H7–W(s)": [2.15], "O9–W(s)": [2.09, 2.19], "O10–W(s)": [2.12, 2.14, 2.22]}, "own_bonds_Å": {"W1–C2": 2.29, "W1–H4": 2.0, "C2–H4": 1.16, "C2–C5": 1.51, "C5–H6": 1.15, "W1–Cl8": 2.31, "W1–O9": 1.95, "W1–O10": 2.22}, "bader_charge_e": -2.31, "bader_charges_e": {"W1": 1.29, "C2": -0.38, "C5": -0.48, "Cl8": -0.55, "O9": -1.1, "O10": -1.14}, "work_function_eV": {"clean": 5.02, "with_it": 4.85}, "d_band_centre_of_the_bonded_atoms_when_clean_eV": 0.0, "largest_move_of_a_slab_atom_Å": 0.18, "wavenumbers_cm-1": "55 87 89 125 162 232 283 319 329 350 359 388 396 398 451 482 548 641 692 945 1002 1111 1141 1172 1261 1337 2390 2403 2549 3010", "poses_and_their_eV_above_it_on_the_structures_mesh": [["W to 4 W; C to 1 W; C to 3 W; H to 1 W (×2); O to 2 W; O to 3 W", 0.0], ["W to 4 W; C to 1 W; C to 3 W; H to 1 W; Cl to 1 W; O to 1 W (×2)", 0.07], ["W to 4 W; C to 1 W; C to 3 W; H to 1 W; O to 1 W; O to 3 W", 0.13], ["W to 4 W; C to 1 W; C to 3 W; H to 1 W; O to 3 W (×2)", 0.31]], "structure_Å": "W1 0.00 0.00 2.04; C2 1.29 -1.86 2.37; H3 2.17 -1.74 3.02; H4 0.36 -1.70 3.04; C5 1.17 -3.21 1.72; H6 0.18 -3.71 2.03; H7 1.99 -3.90 2.10; Cl8 1.10 0.86 3.89; O9 -1.91 -0.22 1.71; O10 -0.63 2.02 1.38; W(s) -1.30 -1.49 0.04; W(s) -2.25 1.14 0.16; W(s) 1.49 -1.49 0.17; W(s) 0.68 1.13 -0.06; W(s) -0.37 -4.01 0.03; W(s) 2.45 -4.13 0.01; W(s) -0.37 3.68 0.08"}, "doubts": ["Some of these results are doubtful; see the notes after them."], "notes_on_the_results": {"doubts": ["In DFT 1 of its 5 starts didn't stay whole, and the lowest of those became WO(C2H4)Cl* + O*, so this minimum may be a high and short-lived one, whose energy is no guide to how strongly the face binds it."]}, "run_times": ["a search for a fragment's poses with the learned potential PET-MAD (74 atoms): 585 s on 16 vCPUs (Intel Xeon).", "relaxations with a learned potential, and not DFT (74 atoms): 13 s on one shared H100.", "rev-vdW-DF2 relaxation of a slab, 6 runs (64 to 74 atoms): 78 to 589 s each on 16 vCPUs (AMD EPYC, Intel Xeon).", "rev-vdW-DF2 single point on a slab, with a search for lower electronic states, 4 runs (64 to 74 atoms): 122 to 553 s each on 16 vCPUs (AMD EPYC, Intel Xeon).", "r²SCAN+rVV10 single point on a slab, with a search for lower electronic states, 2 runs (64 to 74 atoms): 145 to 151 s each on 16 vCPUs (AMD EPYC).", "optB88-vdW single point on a slab, with a search for lower electronic states, 2 runs (64 to 74 atoms): 45 to 99 s each on 16 vCPUs (AMD EPYC).", "RPBE single point on a slab, with a search for lower electronic states, 2 runs (64 to 74 atoms): 29 to 55 s each on 16 vCPUs (AMD EPYC).", "rev-vdW-DF2 force constants of an adsorbate by finite differences in the DFT code, 2 runs (74 atoms): 1,015 to 3,560 s each on 16 vCPUs (AMD EPYC, Intel Xeon)."]}